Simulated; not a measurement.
{"film": "amorphous Al₂O₃", "guest": "V", "method": "Plane-wave PAW DFT in our DFT code, at Γ, in fixed periodic cells with one added atom of the guest. Many starts were proposed by a learned potential, and r²SCAN found every structure here, with a cutoff of 330 eV, coarse grids and a held total spin. Energies are single points at those structures, with a free spin and the program's search for lower electronic states, in r²SCAN, r²SCAN+rVV10 and PBEsol at 570 eV, and in HSE06 and DD-PBE0 at 510 eV. (The cutoffs are smooth, and the program's warnings quote their upper ends, 10% higher.) Another method may prefer another site, spin or path than r²SCAN's. DD-PBE0 is PBE0 with 1/ε∞ of exact exchange, here 0.36. A full shell with a wide gap was tested for a magnetic state only in r²SCAN. There is no spin–orbit coupling, and no thermal or zero-point term. A cell's highest filled and lowest empty Kohn–Sham levels are given where they lie at the guest, shifted for its images, which can put them outside the gap.", "cells": "The film is modelled by 6 periodic cells, with no surface, which were chosen from 8 for a low energy and a wide gap. First the learned potential PET-MAD-S 1.6 quenched them from the melt at a median rate of about 60 K/ps, with springs to keep hot anions from pairing. r²SCAN, in an earlier build of our DFT code, then aged each by keeping whichever of over 100 local disturbances lowered it, and r²SCAN+rVV10 relaxed it to zero stress. This record uses 4 of them.", "check_against_measurements": "We found no measured energy of solution or charge level to check these against. Ten ions' bonds in silica, two silicate glasses and As₂Se₃ were a mean of 3.7% from those in X-ray absorption, and mostly too long, which missed our mark of 3%. The measured ions have compensating charges nearby, which these lack, and six are in a glass of another composition.", "known_errors": "Cells scatter by a median 0.14 eV, and in 10 trials another seed's first search moved the stablest energy by a mean of 0.15 eV (each about 6% of a typical one), and at worst by 0.65 eV. In cells four times as large, 9 energies at charge +1 moved by a mean of 0.02 eV (about 1%), 16 at +2 by 0.10 eV (2%), and 10 at higher charges by 0.25 eV (5%), and at worst by 0.53 eV. About a tenth of charged sites have a potential that is centred away from the guest, and can be further off. VASP's r²SCAN, at the same structures, differed from 21 energies of solution by a mean of 0.04 eV (1.5%). A search twice as hard found a site over 0.1 eV lower for 16 of 81 charges, and ended that much higher for 3. Real films have rarer and deeper sites, and other defects, than a few small cells do, and their density may differ.", "film_alone": {"atoms_in_a_cell": {"Al": 44, "O": 66}, "density_g_per_cm3": 3.18, "r²SCAN_permittivity_at_Γ_as_a_median_of_three_cells": {"static": 7.99, "optical": 2.79}, "gap_at_Γ_eV": {"r²SCAN": 4.46, "r²SCAN+rVV10": 4.38, "PBEsol": 3.7, "HSE06": 5.53, "DD-PBE0": 7.41}}, "definitions": "An energy of solution is that of moving one atom from its own crystal (bcc V, relaxed in each semilocal method on a dense mesh), or from the vacuum, to the lowest site found in a cell. Any electrons go to or from the middle of that method's gap. A real contact sets another Fermi level, and each eV higher adds the charge × 1 eV, so a negative energy needn't mean that the metal dissolves. A charge is the whole cell's, and needn't be the guest's oxidation state. Its images are corrected by Kumagai and Oba's scheme. Charges from 0 to +4 were tried. A learned potential relaxed over 100 starts in a cell, in its voids and its bonds, and at each charge r²SCAN relaxed the lowest few and some others. In cell 1 r²SCAN also started from low sites found there for Pb, Al and Sb. In cell 2 r²SCAN also started from low sites found there for Fe, Zn and Ca. In cell 3 r²SCAN also started from low sites found there for Mo, Cr and Rh. In cell 4 r²SCAN also started from low sites found there for Y and Zr. The guest replaces no atom, so a slow reaction with the film could end lower. A charge has values only if r²SCAN leaves no loose electron, hole or spin in the film in at least half of the cells, though the film's own bonds may take up or give a pair of electrons. A level under 0 or over the gap lies in a band. Two of the film's atoms count as bonded up to 0.33 Å over their covalent radii's sum, unless both are Si, Ge, B or P and they share two or more N, O or C neighbours. A bond is listed as broken or made only if their distance also changes by over 0.5 Å, and a metal's contacts with metals, Si or Ge aren't listed.", "references'_moments_μB": {"the_free_atom": 5.0}, "methods_agree_on": {"the_stablest_charge": false, "the_sign_from_its_crystal": true, "the_sign_from_the_free_atom": true}, "doubts": ["The cells are too small for a higher charge, which may be stabler.", "Some of these results are doubtful; see the notes after them."], "notes_on_the_results": {"doubts": ["At charge 0 in cell 2, the film ends 0.80 eV lower in r²SCAN once the guest is taken out again, and that gain isn't counted.", "At charge 0 in cell 3, in r²SCAN, r²SCAN+rVV10, PBEsol, HSE06 and DD-PBE0, an electron lies in the film, away from the guest.", "At charge 0 in cell 4, in r²SCAN, r²SCAN+rVV10, PBEsol, HSE06 and DD-PBE0, an electron lies in the film, away from the guest.", "At charge 0 in cell 4, the program questions the state or energy in HSE06 and DD-PBE0 (gap_may_close).", "At charge 0, the cells' sites rank quite differently in PBEsol and DD-PBE0 than in r²SCAN, so the mean there is probably too high, and its levels unsure.", "At charge +1 in cell 2, the charge may only just stay at the guest, as it didn't in the search's first look, which can have been at another site.", "At charge +1 in cell 2, the film ends 0.80 eV lower in r²SCAN once the guest is taken out again, and that gain isn't counted.", "At charge +1 in cell 3, in r²SCAN, r²SCAN+rVV10, PBEsol, HSE06 and DD-PBE0, an electron lies in the film, away from the guest.", "At charge +1 in cell 4, in r²SCAN+rVV10, HSE06 and DD-PBE0, an electron lies in the film, away from the guest.", "At charge +1 in cell 4, in r²SCAN and PBEsol, much of the spin lies in the film, away from the guest.", "At charge +1 in cell 4, the program questions the state or energy in HSE06 and DD-PBE0 (gap_may_close).", "At charge +1, the cells' sites rank quite differently in PBEsol than in r²SCAN, so the mean there is probably too high, and its levels unsure.", "At charge +2 in cell 2, the film ends 0.58 eV lower in r²SCAN once the guest is taken out again, and that gain isn't counted.", "At charge +2, the cells' sites rank quite differently in PBEsol than in r²SCAN, so the mean there is probably too high, and its levels unsure.", "At charge +3 in cell 2, the film ends 0.58 eV lower in r²SCAN once the guest is taken out again, and that gain isn't counted.", "At charge +3, the cells' sites rank quite differently in PBEsol than in r²SCAN, so the mean there is probably too high, and its levels unsure."]}, "run_times": ["the guest's starting places, by geometry alone, 4 runs: 6 to 7 s each on 4 vCPUs (AMD EPYC 9755).", "relaxations with a learned potential, and not DFT, 40 runs (111 atoms): 4 to 21 s each on one shared H100.", "relaxations at each charge, in r²SCAN at the searches' cutoff, in our DFT code, 4 runs (111 atoms): 128 to 217 s each on one H100.", "relaxations at each charge, in r²SCAN at the searches' cutoff, in our DFT code, 24 runs (111 atoms): 385 to 1,690 s each on 4 vCPUs (AMD EPYC 9755).", "relaxations of the film with the guest taken out, in r²SCAN at the searches' cutoff, in our DFT code, 22 runs (110 atoms): 103 to 377 s each on 4 vCPUs (AMD EPYC 9755).", "single points in r²SCAN, with the search for lower states, in our DFT code, 22 runs (110 atoms): 33 to 214 s each on 8 vCPUs (AMD EPYC 9755).", "single points in r²SCAN, then r²SCAN+rVV10, then PBEsol, with the search for lower states, in our DFT code, 24 runs (110 to 111 atoms): 32 to 284 s each on 8 vCPUs (AMD EPYC, AMD EPYC 9755).", "single points in HSE06, then DD-PBE0, with the search for lower states, in our DFT code, 4 runs (110 atoms): 12 to 19 s each on one H200.", "single points in HSE06, then DD-PBE0, with the search for lower states, in our DFT code, 20 runs (111 atoms): 24 to 53 s each on one H100.", "the free atom in r²SCAN, in our DFT code (1 atoms): 92 s on 8 vCPUs (AMD EPYC).", "the free atom in r²SCAN+rVV10, in our DFT code (1 atoms): 97 s on 8 vCPUs (AMD EPYC).", "the free atom in PBEsol, in our DFT code (1 atoms): 85 s on 8 vCPUs (AMD EPYC).", "the free atom in HSE06, in our DFT code (1 atoms): 114 s on 8 vCPUs (AMD EPYC).", "the free atom in DD-PBE0, in our DFT code (1 atoms): 324 s on 8 vCPUs (AMD EPYC 9755).", "the guest's own crystal, relaxed in r²SCAN, in our DFT code (1 atoms): 15 s on 8 vCPUs (AMD EPYC).", "the guest's own crystal, relaxed in r²SCAN+rVV10, in our DFT code (1 atoms): 14 s on 8 vCPUs (AMD EPYC).", "the guest's own crystal, relaxed in PBEsol, in our DFT code (1 atoms): 9 s on 8 vCPUs (AMD EPYC)."]}